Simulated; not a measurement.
{"formula": "Ag14AuAs", "space_group": "Amm2", "property": "relaxed structure and formation energy", "method": {"name": "r²SCAN", "program": "dft", "known_error": "On alloys and other crystals with few anions or none in our tests, it missed measured formation enthalpies by 0.05 eV per atom and volumes by 1.5% on average. Its competing phases and elements may have used any of our builds. Put on one zero, their energies agreed within 0.13 meV per atom in nine of ten, but about one magnetic run in fifty ended in another state."}, "notes": ["A learned potential took the relaxation's first steps, and DFT finished it. No distortion of lower symmetry was looked for, except any that an order of spins or orbitals brings, so the crystal may be unstable against one.", "The values with spin–orbit coupling rest on a further run, with no atom moved. All the others leave it out.", "The hull is built from a list of measured and predicted phases of these elements, in the same method. Most of those were relaxed by a learned potential and then loosely by DFT, which in a few left the potential's cell as it was.", "In our tests the cohesive energies of 22 transition metals missed by 0.4 eV per atom on average, and a compound carries its elements' errors in proportion.", "The states at the Fermi level are averaged over about 0.1 eV.", "A label such as Ag1 counts that element's sites, in the structure's order.", "The formation energy is relative to fcc Ag, fcc Au and black As (not its usual form).", "Our list of phases has no other structure of this formula, so none was compared."], "structure": {"cell": {"a": 9.491, "b": 5.83, "c": 10.077}, "sites": [["Ag", "2a", 0, 0, 0], ["Ag", "2a", 0, 0, 0.5], ["Ag", "4c", 0.2481, 0, 0.1665], ["Ag", "4c", 0.2485, 0, 0.6672], ["Ag", "4d", 0, 0.2498, 0.2501], ["Ag", "4e", 0.5, 0.2499, 0.5816], ["Ag", "8f", 0.2482, 0.2493, 0.9175], ["Au", "2b", 0.5, 0, 0.8315], ["As", "2b", 0.5, 0, 0.3297]], "relaxed_in": "r²SCAN", "before_relaxation": {"source": "a calculated one from the Alexandria database", "space_group": "Amm2", "cell": {"a": 9.556, "b": 5.985, "c": 10.103}, "sites": [["Ag", "2a", 0, 0, 0], ["Ag", "2a", 0, 0, 0.5001], ["Ag", "4c", 0.2487, 0, 0.1699], ["Ag", "4c", 0.249, 0, 0.671], ["Ag", "4d", 0, 0.2495, 0.2503], ["Ag", "4e", 0.5, 0.2499, 0.5893], ["Ag", "8f", 0.2495, 0.2497, 0.9207], ["Au", "2b", 0.5, 0, 0.8389], ["As", "2b", 0.5, 0, 0.3375]]}}, "values": {"formation_energy_eV_per_atom": 0.023, "energy_above_hull_meV_per_atom": 39, "cohesive_energy_eV_per_atom": 2.88, "band_gap_eV": 0.0, "states_at_fermi_level_per_eV_per_atom": 0.29, "unenhanced_sommerfeld_coefficient_mJ_per_K2_per_mol_of_atoms": 0.67, "density_g_per_cm3": 10.61, "volume_Å3_per_atom": 17.42, "magnetic_order": "none", "formation_energy_with_spin_orbit_eV_per_atom": 0.023, "band_gap_with_spin_orbit_eV": 0.0, "states_at_fermi_level_with_spin_orbit_per_eV_per_atom": 0.29, "dimensions_of_bonding": 3, "is_polar": true, "nearest_neighbours_Å": {"Ag–Ag": 2.89, "Ag–As": 2.89, "Ag–Au": 2.91}, "neighbours": {"Ag1, Ag2 and Ag5": "12 Ag at 2.89 to 2.92 Å [anticuboctahedron]", "Ag3": "11 Ag at 2.89 to 2.93 Å and 1 As at 2.90 Å", "Ag4": "11 Ag (3 at 2.90, 6 at 2.91 and 2 at 2.93 Å) and 1 Au at 2.91 Å [cuboctahedron]", "Ag6": "2 As at 2.89 and 2.93 Å, 8 Ag (3 at 2.91, 1 at 2.92 and 4 at 2.93 Å) and 2 Au at 2.91 Å", "Ag7": "10 Ag at 2.89 to 2.92 Å, 1 Au at 2.93 Å and 1 As at 2.94 Å", "Au": "10 Ag (6 at 2.91 and 4 at 2.93 Å) and 2 As at 2.91 Å", "As": "10 Ag at 2.89 to 2.94 Å and 2 Au at 2.91 Å [AsAg₁₀Au₂ anticuboctahedron]"}, "lowest_mixture_of_other_formulas": [{"formula": "Ag8Au", "space_group": "I4/mmm", "share_of_atoms": 0.562, "formation_energy_eV_per_atom": -0.03, "structure_is_from": "Alexandria"}, {"formula": "Ag", "share_of_atoms": 0.375}, {"formula": "As", "share_of_atoms": 0.062}], "energy_above_that_mixture_meV_per_atom": 39}, "notes_on_the_results": {"notes": ["No lower state came from starting with parallel spins."]}, "run_times": {"relaxation_and_ground_state": ["The learned potential PET-MAD, first guess at the structure, which DFT may not use (16 atoms): 12 s on 4 vCPUs (AMD EPYC).", "r²SCAN single point, 2 runs (16 atoms): 51 s (120 k-points, light settings) and 64 s (32 k-points, spin-polarised) on 4 vCPUs (Intel Xeon).", "r²SCAN single point, 3 runs (16 atoms): from 29 s (120 k-points, spin-polarised, light settings) to 66 s (864 k-points) on 16 vCPUs (Intel Xeon), summing to 2.1 min.", "r²SCAN relaxation, 2 runs (16 atoms): 38 s (144 k-points, 5 steps) and 97 s (864 k-points, 4 steps) on 16 vCPUs (Intel Xeon).", "r²SCAN single point with band energies (16 atoms, 180 k-points, bands at 178 k-points): 27 s on 16 vCPUs (AMD EPYC).", "r²SCAN single point with density of states (16 atoms, 75 k-points, 600-point k-mesh for the density of states): 33 s on 16 vCPUs (Intel Xeon).", "r²SCAN+SOC single point with density of states (16 atoms, 75 k-points, 600-point k-mesh for the density of states): 2.7 min on 16 vCPUs (Intel Xeon).", "Together these used 2.3 vCPU-hours."]}}